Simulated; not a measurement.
{"formula": "ZnFeF4", "space_group": "Cmmm", "property": "electric field gradients and quadrupole couplings", "method": {"name": "r²SCAN+U (U = 2.5 eV on Fe)", "program": "dft", "known_error": "In our tests on 74 crystals, none a known magnet or with a U, 83 quadrupole couplings lay typically 10% from the measured ones, but small ones can be far off, and in four salts with nearly degenerate d orbitals Fe's Mössbauer splittings were mostly 1.6 to 3 times too large."}, "notes": ["The gradients are for atoms at rest. Vzz is the tensor's principal value of largest size. A coupling is the size of eQVzz/h, for the isotope's tabulated quadrupole moment Q (Stone, IAEA, INDC(NDS)-0833, 2021). A site's number counts its element's sites in the structure's order.", "The gradients are those of the magnetic state, whose order, uneven filling of the orbitals or slight distortion can give a site a gradient or an asymmetry that the structure's symmetry forbids. Where it makes a site's atoms differ, the largest is given. An NQR line leaves out the hyperfine field of that order, which would split it.", "The remaining notes are on the crystal's structure and ground state.", "In our tests on five chlorides and bromides, the gap in r²SCAN with a U was up to 1.5 eV too narrow. We have tested no fluoride, whose gap may be several eV too narrow.", "r²SCAN+U can choose the wrong magnetic order, or give one to a crystal that really has none."], "caution": "Some of these results are doubtful; see the notes after them.", "structure": {"cell": {"a": 6.653, "b": 6.655, "c": 3.219}, "sites": [["Zn", "2a", 0, 0, 0], ["Fe", "2c", 0.5, 0, 0.5], ["F", "4g", 0.2972, 0, 0], ["F", "4j", 0, 0.1962, 0.5]], "relaxed_in": "r²SCAN+U (U = 2.5 eV on Fe)", "starting_structure": "a calculated one from the Alexandria database"}, "values": {"sites": {"Zn": {"Vzz_1e21_V_per_m2": 3.87, "asymmetry": 0.9, "Vzz_axis": "along b", "isotope": "67Zn", "quadrupole_coupling_size_MHz": 11.4, "highest_NQR_line_MHz": 3.07}, "Fe": {"Vzz_1e21_V_per_m2": 18.6, "asymmetry": 0.16}, "F1": {"Vzz_1e21_V_per_m2": -6.58, "asymmetry": 0.86}, "F2": {"Vzz_1e21_V_per_m2": -7.74, "asymmetry": 0.23}}}, "ground_state": {"method": "r²SCAN+U", "program": "dft", "energy_above_hull_meV_per_atom": 7, "magnetic_order": "antiferromagnetic"}, "notes_on_the_results": {"notes": ["Where the asymmetry is near 1, Vzz's sign and axis say little.", "The remaining notes are on the crystal's structure and ground state.", "The electrons with a U may settle in several states, and this is the lowest that a search found in this cell."]}, "run_times": {"this_property": ["r²SCAN+U single point with electric field gradients (12 atoms, 256 k-points, spin-polarised): 28 s on 4 vCPUs (AMD EPYC)."]}}